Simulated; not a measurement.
{"formula": "Rb2Li2ZrS4", "space_group": "C2/m", "property": "Bader charges", "method": {"name": "r²SCAN, with Bader's analysis of the density", "program": "our DFT code", "known_error": "In our tests on over 100 crystals, our DFT code's and VASP's mean charges of an element differed by 0.01 e in the median, and by about 0.3 e at most, in perchlorates, where our DFT code's match a calculation with all the electrons."}, "notes": ["Sites are numbered by element in the order of the structure's list, and are given only where an element's atoms differ by 0.05 e or more.", "A Bader charge is not an oxidation state: in a salt it's usually smaller, and in an alloy it also counts how the atoms share the space.", "Our own script averages the atoms' charges, and gives any maximum of the density on a bond between two like atoms of a non-metal or metalloid to those atoms.", "The remaining notes are on the crystal's structure and ground state.", "The gap in r²SCAN is typically 20 to 30% too narrow, by our tests."], "values": {"mean_charges_e": {"Rb": 0.81, "Li": 0.87, "Zr": 2.23, "S": -1.4}, "charges_of_unlike_sites_e": {"S1": -1.46, "S2": -1.33}, "mean_basin_volumes_Å3": {"Rb": 27.1, "Li": 3.4, "Zr": 12.9, "S": 33.0}}, "structure": {"cell": {"a": 14.549, "b": 3.932, "c": 7.628, "beta": 109.23}, "sites": [["Rb", "4i", 0.1378, 0, 0.561], ["Li", "4i", 0.3201, 0, 0.0164], ["Zr", "2a", 0, 0, 0], ["S", "4i", 0.1867, 0, 0.1575], ["S", "4i", 0.4845, 0, 0.2184]], "relaxed_in": "r²SCAN", "starting_structure": "a calculated one from the Alexandria database"}, "ground_state": {"method": "r²SCAN", "program": "our DFT code", "energy_above_hull_meV_per_atom": 6, "magnetic_order": "none"}, "run_times": {"this_property": ["Our DFT code, r²SCAN single point with Bader charges (9 atoms, 200 k-points): 21 s on 4 vCPUs (Intel Xeon)."]}}